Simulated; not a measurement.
{"formula": "Na3NpV2S6", "space_group": "C2/m", "property": "relaxed structure and formation energy", "method": {"name": "r²SCAN", "program": "dft", "known_error": "On compounds of Pa to Cm in our tests, with or without rVV10, it missed over 50 measured formation enthalpies by 0.07 to 0.08 eV per atom and 147 volumes by 2.2% on average."}, "notes": ["A learned potential took the relaxation's first steps, and DFT finished it. No distortion of lower symmetry was looked for, except any that an order of spins or orbitals brings, so the crystal may be unstable against one.", "The values with spin–orbit coupling rest on a further run, with no atom moved and the spins started along c. All the others leave it out. With Pa to Cm we haven't tested the coupling's effect on the formation energy against measurement, and it can differ much between functionals and between programs.", "The hull is built from a list of measured and predicted phases of these elements, in the same method. Most of those were relaxed by a learned potential and then loosely by DFT, which in a few left the potential's cell as it was.", "In our tests the cohesive energies of 22 transition metals missed by 0.4 eV per atom on average, and a compound carries its elements' errors in proportion.", "In our tests the cohesive energies of Th to Cm missed by up to 1 eV per atom.", "A label such as Na1 counts that element's sites, in the structure's order.", "The formation energy is relative to bcc Na, α-Np, bcc V and orthorhombic S₈.", "Our list of phases has no other structure of this formula, so none was compared.", "A partly filled 5f shell has several states in r²SCAN, and a calculation can end in one that is up to 0.1 eV per atom above the lowest, with another gap and another ranking of the magnetic orders.", "The moments on neptunium are the spins alone, without the orbital moment, which opposes the spin and is usually as large or larger. The real moments on neptunium, and their order, may be quite different, or they may vanish.", "Neptunium has no stable isotope, so this crystal is radioactive.", "Whether the band gap is direct is left open, since the calculated cell, of 24 atoms, is nearly 2 copies of a smaller one, whose bands it folds together. r²SCAN puts the filled 5f levels of neptunium too high and the empty ones too low, so the real gap may be much wider than r²SCAN's.", "r²SCAN can choose the wrong magnetic order, or give one to a crystal that really has none."], "values": {"formation_energy_eV_per_atom": -1.548, "energy_above_hull_meV_per_atom": 0, "cohesive_energy_eV_per_atom": 4.44, "band_gap_eV": 0.3, "density_g_per_cm3": 4.2, "volume_Å3_per_atom": 19.79, "magnetic_order": "ferromagnetic", "kind_of_order_is_decided_in_this_method": true, "net_moment_μB_per_formula_unit": 8.0, "formation_energy_with_spin_orbit_eV_per_atom": -1.544, "band_gap_with_spin_orbit_eV": 0.27, "dimensions_of_bonding": 3, "is_polar": false, "nearest_neighbours_Å": {"V–S": 2.5, "Np–S": 2.67, "Na–S": 2.77}, "neighbours": {"Na1": "6 S (2 at 2.77 and 4 at 2.90 Å) [NaS₆ octahedron, angles 79 to 101°]", "Na2": "6 S (2 at 2.78, 2 at 2.90 and 2 at 2.91 Å) [NaS₆ octahedron, angles 79 to 102°]", "Np": "6 S (2 at 2.67 and 4 at 2.69 Å) [NpS₆ octahedron, angles 85 to 95°]", "V": "6 S (2 at 2.50, 2 at 2.51 and 2 at 2.55 Å) [VS₆ octahedron, angles 82 to 94°]", "S1": "2 V at 2.55 Å, 1 Np at 2.67 Å and 3 Na (1 at 2.77 and 2 at 2.90 Å)", "S2": "2 V at 2.50 and 2.51 Å, 1 Np at 2.69 Å and 3 Na (1 at 2.78, 1 at 2.90 and 1 at 2.91 Å)"}, "shortest_distances_of_other_pairs_Å": {"Na–Na": 3.65, "V–V": 3.65, "Np–V": 3.68, "Na–Np": 3.93, "Na–V": 3.93}, "lowest_mixture_of_other_formulas": [{"formula": "Na2NpS3", "space_group": "C2/m", "share_of_atoms": 0.5, "formation_energy_eV_per_atom": -1.746, "structure_is_by_analogy": true}, {"formula": "NaVS2", "space_group": "R-3m", "share_of_atoms": 0.333, "formation_energy_eV_per_atom": -1.327, "structure_is_from": "the Materials Project"}, {"formula": "VS", "space_group": "P6_3/mmc", "share_of_atoms": 0.167, "formation_energy_eV_per_atom": -1.319, "structure_is_from": "the Materials Project"}], "energy_above_that_mixture_meV_per_atom": -13}, "structure": {"cell": {"a": 6.403, "b": 11.21, "c": 6.959, "beta": 108.06}, "sites": [["Na", "2a", 0, 0, 0], ["Na", "4g", 0, 0.3372, 0], ["Np", "2d", 0, 0.5, 0.5], ["V", "4h", 0, 0.1716, 0.5], ["S", "4i", 0.2161, 0, 0.7119], ["S", "8j", 0.2502, 0.3237, 0.7165]], "relaxed_in": "r²SCAN", "before_relaxation": {"source": "a calculated one from the Alexandria database", "space_group": "C2/m", "cell": {"a": 6.408, "b": 11.102, "c": 6.987, "beta": 107.97}, "sites": [["Na", "2a", 0, 0, 0], ["Na", "4g", 0, 0.3372, 0], ["Np", "2d", 0, 0.5, 0.5], ["V", "4h", 0, 0.1671, 0.5], ["S", "4i", 0.2138, 0, 0.7114], ["S", "8j", 0.2493, 0.3215, 0.711]]}}, "notes_on_the_results": {"notes": ["Through its 6 S, each Na shares edges with 6 Na, 2 Np and 4 V, and corners with 2 Np and 4 V. Through its 6 S, Np shares edges with 6 Na and 6 V, and corners with 6 Na. Through its 6 S, V shares edges with 6 Na, 3 Np and 3 V, and corners with 6 Na.", "A distortion to a lower symmetry shifts atoms by up to 0.10 Å, which is averaged out in the structure that is given. Before that averaging, V has 6 S at 2.47 to 2.56 Å; Np has 6 S (4 at 2.67 and 2 at 2.71 Å).", "Spin–orbit coupling changes the gap by at most a third, and on average narrows the direct gaps by under a third of the least one, so the bands are taken not to be inverted by it."]}, "run_times": {"relaxation_and_ground_state": ["The learned potential PET-OMat, first guess at the structure, which DFT may not use (12 atoms): 14 s on 4 vCPUs (AMD EPYC).", "r²SCAN single point (12 atoms, 36 k-points, spin-polarised): 55 s on 4 vCPUs (Intel Xeon).", "r²SCAN single point, 30 runs (spin-polarised): from 28 s (12 atoms, 180 k-points, light settings) to 5.9 min (24 atoms, 256 k-points) on 16 vCPUs (Intel Xeon), summing to 61 min.", "r²SCAN relaxation, 5 runs (spin-polarised): from 3.6 min (12 atoms, 180 k-points, 6 steps) to 15 min (48 atoms, 128 k-points, 2 steps) on 16 vCPUs (Intel Xeon), summing to 50 min.", "r²SCAN single point with band energies, 3 runs (24 atoms, spin-polarised): from 44 s (30 k-points, bands at 14 k-points) to 1.7 min (90 k-points, bands at 97 k-points) on 16 vCPUs (Intel Xeon), summing to 3.5 min.", "r²SCAN+SOC single point with band energies, 2 runs (24 atoms, 30 k-points): 5.9 min (bands at 14 k-points) and 29 min (with a search for the band edges over many further k-points) on 16 vCPUs (Intel Xeon).", "Together these used 40 vCPU-hours."]}}